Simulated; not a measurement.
{"formula": "LaMgZn", "space_group": "P-6m2", "property": "orbital make-up of the electronic states", "method": {"name": "r²SCAN, with Löwdin's projections of the states", "program": "our DFT code", "known_error": "In our tests on 61 crystals, our DFT code and VASP agreed within 0.05 eV on a centre and 1 point on a share nine times in ten, but another choice of orbitals often changes a share by 10 to 60% of itself, and typically moves a centre by 0.1 eV, or by 0.3 for an early metal's d and 0.7 for a metal's p."}, "notes": ["Our DFT code projects the states on free atoms' orbitals, made orthogonal by Löwdin's method, and our own script averages over energy, so counts and shares are approximate.", "A shell's centre is the mean energy of the middle 80% of its filled states, over all its element's atoms, and its marks are the means around their 10% and 90% points. Its count includes its share of the bonds, so a formally empty shell has one too.", "In our tests against measurement (in arXiv:1505.05245 and arXiv:2007.11150), r²SCAN put the d states of Zn and Cd 1.6 to 3.2 eV too high.", "Energies are from the Fermi level, and states are counted down to −12 eV, or −17 for La 5d and Zn 3d. A shell may have gaps between its marks, so its centre is a mean and needn't be a level. Weight in a distant band can pull a mark far out, and the centre too.", "Densities of states are of both spins, and are converged to about 5%, except beside narrow peaks and in dips. Those at the Fermi level are averaged over about 0.1 eV, so beside a steep edge they take in its tail.", "The rest of the states lies in shells that aren't named, such as most elements' outer s, or in no orbital, as between the atoms. Most metals' empty p shells aren't projected on, so their neighbours' counts and shares take in part of that weight.", "The d shell of La is wide enough to take in part of the neighbours' states, so its weight in the filled states and at the Fermi level can be too high.", "The f shell of La is empty in the free atom, so its count is mixed in from other states, and its weight in the filled states and at the Fermi level depends much on the projection."], "values": {"filled_shells": {"La 5d": {"electrons_per_atom": 3.0, "centre_eV": -1.48, "lower_mark_eV": -4.1, "upper_mark_eV": -0.2}, "La 4f": {"electrons_per_atom": 0.1, "centre_eV": -0.82, "lower_mark_eV": -2.9, "upper_mark_eV": -0.1}, "Zn 3d": {"electrons_per_atom": 10.0, "centre_eV": -7.11, "lower_mark_eV": -7.2, "upper_mark_eV": -7.1}}, "states_at_the_fermi_level_per_eV_per_atom": 0.78, "mean_states_per_eV_per_atom_in_ranges_from_the_fermi_level": {"−1.5 to 0 eV": 0.68, "−0.3 to 0 eV": 0.83, "0 to 0.3 eV": 0.82, "0 to 1.5 eV": 0.69}, "shares_at_the_fermi_level_percent": {"La 5d": 57, "La 4f": 6, "the rest": 37}, "states_at_the_fermi_level_per_eV_per_atom_of_its_element": {"La 5d": 1.34, "La 4f": 0.14, "Zn 3d": 0.009}}, "structure": {"cell": {"a": 4.973, "c": 3.538}, "sites": [["La", "1a", 0, 0, 0], ["Mg", "1d", "1/3", "2/3", 0.5], ["Zn", "1f", "2/3", "1/3", 0.5]], "relaxed_in": "r²SCAN", "starting_structure": "a calculated one from the Alexandria database"}, "ground_state": {"method": "r²SCAN", "program": "our DFT code", "energy_above_hull_meV_per_atom": 87, "magnetic_order": "none"}, "notes_on_the_results": {"notes": ["Within 1.5 eV of the Fermi level the density of states, per eV and atom and averaged over about 0.1 eV, is highest (1.08) at +0.45 eV. It stays above half of that from −1.13 to +0.83 eV. Within 1.5 eV of the Fermi level it is lowest (0.25) at the lower end of that range.", "The remaining notes are on the crystal's structure and ground state.", "The crystal lies 87 meV per atom above another structure of this formula, one built by analogy with a form of YMgZn, in space group P-62m."]}, "run_times": {"this_property": ["Our DFT code, r²SCAN single point with density of states (3 atoms, 640 k-points, 4,275-point k-mesh for the density of states): 36 s on 4 vCPUs (Intel Xeon)."]}}